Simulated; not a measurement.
{"formula": "CdInSbSe", "space_group": "R3m", "property": "Seebeck coefficient against doping and temperature", "of": {"carriers": "electrons"}, "method": {"name": "Boltzmann equation at a constant relaxation time, on HSE06's bands with spin–orbit coupling, as our own script fitted them to its levels and r²SCAN's", "program": "The DFT code and BoltzTraP2 26.3.1", "known_error": "In our tests on five undoped semimetals at 300 K, it had the wrong sign in two, and missed the measured coefficients by 8 to 79 μV/K, while it gave another, Fe₂VAl, a false gap of about 1 eV. In later tests with the DFT code on ScAs and WSi₂, whose bands overlap by over 1 eV, it had the right signs, and missed their small coefficients by up to 7 μV/K. In our tests on 16 doped crystals with gaps under 1 eV in r²SCAN, it missed 66 measured coefficients by 20 μV/K in the median, and nine in ten by under 70."}, "notes": ["BoltzTraP2 interpolated the bands from 143 k-points that symmetry leaves distinct, and misses further points near the edges by about 5 meV.", "The undoped values hang on the gap, and the coefficient above all on the assumption that electrons and holes have the same relaxation time. At 300 K they hold only for a perfect crystal, since a real one's defects can outnumber so few carriers.", "Each mass is that of one parabolic band with as many electrons and the same conductivity or Seebeck coefficient. Those are of the electrons alone, and count the undoped crystal's own among them.", "The values without an axis are for grains of all orientations side by side.", "While one sign of carrier conducts, the coefficient depends on how the relaxation time changes with energy, and not on its length. The second set of values has scattering in proportion to the density of states, which in doped crystals missed measurements by more, nearly always falling short, and sometimes had the wrong sign.", "Doping only moves the Fermi level in the static crystal's bands, which is crude at 10²¹ per cm³. Phonon drag and polarons are left out, and whether the crystal can be so doped or so heated isn't calculated.", "The remaining notes are on the crystal's structure and ground state.", "With spin–orbit coupling a gap in r²SCAN+rVV10 is usually too narrow, so it needn't be nearer the real one than the gap without."], "caution": "Some of these results are doubtful; see the notes after them.", "values": {"net_doping_per_cm3": [1e+18, 1e+19, 1e+20, 1e+21], "seebeck_coefficient_microvolt_per_K": {"300 K": [-150, -54, null, null], "600 K": [-167, -106, null, null], "900 K": [-92, -140, null, null]}, "seebeck_coefficient_with_scattering_by_density_of_states_microvolt_per_K": {"300 K": [-87, -12, null, null], "600 K": [-142, -36, null, null], "900 K": [-125, -65, null, null]}, "seebeck_coefficient_by_axis_microvolt_per_K": {"a": {"300 K": [-145, -51, null, null], "600 K": [-138, -101, null, null], "900 K": [-40, -130, null, null]}, "c": {"300 K": [-162, -60, null, null], "600 K": [-238, -115, null, null], "900 K": [-230, -159, null, null]}}, "conductivity_over_relaxation_time_1e18_per_ohm_m_s": {"300 K": [0.37, 2.4, null, null], "600 K": [0.41, 2.3, null, null], "900 K": [0.91, 2.2, null, null]}, "conductivity_over_relaxation_time_by_axis_1e18_per_ohm_m_s": {"a": {"300 K": [0.39, 2.4, null, null], "600 K": [0.44, 2.2, null, null], "900 K": [0.99, 2.1, null, null]}, "c": {"300 K": [0.33, 2.6, null, null], "600 K": [0.36, 2.4, null, null], "900 K": [0.76, 2.3, null, null]}}, "undoped_seebeck_coefficient_microvolt_per_K": {"300 K": -108, "600 K": -68, "900 K": -60}, "undoped_seebeck_coefficient_with_scattering_by_density_of_states_microvolt_per_K": {"300 K": -314, "600 K": -176, "900 K": -132}, "undoped_seebeck_coefficient_by_axis_microvolt_per_K": {"a": {"300 K": -35, "600 K": -6, "900 K": 0}, "c": {"300 K": -399, "600 K": -275, "900 K": -238}}, "undoped_conductivity_over_relaxation_time_1e18_per_ohm_m_s": {"300 K": 0.017, "600 K": 0.27, "900 K": 0.84}, "undoped_conductivity_over_relaxation_time_by_axis_1e18_per_ohm_m_s": {"a": {"300 K": 0.02, "600 K": 0.31, "900 K": 0.94}, "c": {"300 K": 0.01, "600 K": 0.18, "900 K": 0.64}}, "undoped_carriers_of_each_sign_per_cm3": {"300 K": 2.7e+16, "600 K": 6.1e+17, "900 K": 2.5e+18}, "fermi_level_above_the_conduction_band_bottom_eV": {"300 K": [0.05, 0.2, null, null], "600 K": [0.01, 0.18, null, null], "900 K": [0.02, 0.16, null, null]}, "conductivity_mass_in_electron_masses": {"300 K": [0.076, 0.12, null, null], "600 K": [0.094, 0.12, null, null], "900 K": [0.12, 0.14, null, null]}, "seebeck_mass_in_electron_masses": {"300 K": [0.061, 0.085, null, null], "600 K": [0.072, 0.09, null, null], "900 K": [0.087, 0.099, null, null]}, "highest_power_factor_over_relaxation_time_1e10_W_per_m_K2_s": {"300 K": 0.85, "600 K": 2.6, "900 K": 5.3}, "doping_at_that_power_factor_per_cm3": {"300 K": 1e+18, "600 K": 2e+19, "900 K": 4e+19}, "seebeck_coefficient_at_that_power_factor_microvolt_per_K": {"300 K": -130, "600 K": -90, "900 K": -90}, "with_a_coefficient_of_at_least_100_microvolt_per_K": {"highest_power_factor_over_relaxation_time_1e10_W_per_m_K2_s": {"600 K": 2.6, "900 K": 5.3}, "doping_at_that_power_factor_per_cm3": {"600 K": 1e+19, "900 K": 3e+19}, "seebeck_coefficient_at_that_power_factor_microvolt_per_K": {"600 K": -100, "900 K": -101}}, "gap_of_these_bands_eV": 0.18}, "structure": {"cell": {"a": 4.493, "c": 21.742}, "sites": [["Cd", "3a", 0, 0, 0], ["In", "3a", 0, 0, 0.506], ["Sb", "3a", 0, 0, 0.1282], ["Se", "3a", 0, 0, 0.6278]], "relaxed_in": "r²SCAN+rVV10", "starting_structure": "a guess, made by putting other elements into a structure that a learned potential had relaxed, and scaling its cell"}, "ground_state": {"method": "r²SCAN+rVV10", "program": "dft", "energy_above_hull_meV_per_atom": 35, "magnetic_order": "none"}, "notes_on_the_results": {"notes": ["The bands are r²SCAN's, corrected by a fit to HSE06's own levels at 73 k-points. Near the edges the fit misses a point that is left out of it by about 8 meV, on average.", "The bands have a gap of 0.18 eV, against next to no gap or overlap in r²SCAN with spin–orbit coupling.", "Within 0.3 eV of their bottom, the conduction bands have minima at Γ (one valley).", "The undoped crystal's own electrons and holes change the coefficient by 10 μV/K or more up to 10¹⁸ per cm³ at 600 K and up to 10¹⁹ at 900 K, and the second set's often at heavier doping and lower temperature too. Those values hang on the gap, and on giving electrons and holes the same relaxation time.", "A null Seebeck coefficient at one doping is where the Fermi level would lie over 0.5 eV beyond the gap, which wasn't calculated.", "The highest power factor is sought among the dopings of 10¹⁷ to 10²¹ per cm³ that give the coefficient the carriers' own sign, and leave the Fermi level within 0.5 eV of the gap. At 600 and 900 K its coefficient is under 100 μV/K in size, so the carriers' own conduction of heat would leave a poor thermoelectric.", "The remaining notes are on the crystal's structure and ground state.", "In r²SCAN+rVV10, a gap as narrow as this crystal's is often half the real one, or less."]}, "run_times": {"this_property": ["r²SCAN single point, 2 runs (4 atoms): 6 s (108 k-points) and 10 s (338 k-points) on 4 vCPUs (AMD EPYC).", "r²SCAN single point with band energies, 3 runs (4 atoms, 196 k-points): from 7 s (bands at 3 k-points) to 12 s (bands at 98 k-points) on 4 vCPUs (AMD EPYC), summing to 27 s.", "r²SCAN+SOC single point with band energies, 3 runs (4 atoms, 196 k-points): from 18 s (bands at 8 k-points) to 36 s (bands at 42 k-points) on 4 vCPUs (AMD EPYC), summing to 79 s.", "r²SCAN+SOC single point with band energies, 2 runs (4 atoms, 196 k-points): 12 s (bands at 58 k-points) and 12 s (bands at 54 k-points) on 16 vCPUs (AMD EPYC).", "Gaussian-process model of a hybrid's correction to the bands, 4 runs: 2 s each on 4 vCPUs (AMD EPYC), summing to 8 s.", "HSE06+SOC single point with band energies, 3 runs (4 atoms, 49 k-points, light settings): from 81 s (bands at 20 k-points) to 1.7 min (bands at 25 k-points) on 16 vCPUs (AMD EPYC), summing to 4.5 min.", "BoltzTraP2, band interpolation and Boltzmann transport (4 atoms, 8 bands, 143 irreducible k-points): 15 s on 4 vCPUs (AMD EPYC).", "BoltzTraP2, band interpolation and search for valleys (4 atoms, 8 bands, 143 irreducible k-points): 13 s on 4 vCPUs (AMD EPYC).", "Together these used 89 vCPU-minutes."]}}